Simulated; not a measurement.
{"formula": "Ca3Ge5", "space_group": "Cmcm", "property": "optical response and colour of a metal", "method": {"name": "r²SCAN", "program": "dft", "known_error": "In our tests on 21 metals, its reflectance near 633 nm missed the measured one by 4 percentage points in the median, but by 19 to 28 in copper, TiN and AuAl₂, and in an earlier test by 38 in VN."}, "notes": ["The spectrum is that of independent particles, without local fields or spin–orbit coupling. The free electrons' damping isn't calculated, but taken as 0.1 eV. The transitions between bands are smeared by 0.1 eV, and their lifetimes, which would smooth peaks and dips, are left out.", "A reflectance is a flat surface's at normal incidence, and the colour is that of its mirror reflection in daylight. They and ε are means over polarisations. The film is free-standing and has that mean ε, and the sunlight is AM1.5G. The sphere is far smaller than the wavelength, and a value for a range is a mean over photon energy. The dip is the lowest clear local minimum from 390 to 750 nm, and its place is only rough.", "The lowest plasmon is taken as the first energy at which ε₁ rises through zero with an ε₂ under 2, or under 5 if that zero is sharp. The strongest peak of energy loss can lie far higher. Over 8 eV ε₁ often grazes zero, so the plasmon can be many eV wide, and another zero could have counted. Its energy hasn't been tested against measurement."], "structure": {"cell": {"a": 9.572, "b": 7.78, "c": 9.682}, "sites": [["Ca", "4c", 0, 0.1593, 0.25], ["Ca", "8e", 0.2974, 0, 0], ["Ge", "4c", 0, 0.5575, 0.25], ["Ge", "8f", 0, 0.1867, 0.5568], ["Ge", "8g", 0.1922, 0.7932, 0.25]], "relaxed_in": "r²SCAN", "starting_structure": "a guess, made by putting other elements into another crystal's structure, and relaxing or resizing it with learned potentials"}, "values": {"unscreened_plasma_energy_of_free_electrons_eV": 3.11, "least_unscreened_plasma_energy_over_polarisations_eV": 2.65, "polarisation_of_plasmon_and_onset": "along c", "lowest_plasmon_eV": 14.28, "interband_onset_eV": null, "reflectance_percent": {"450 nm": 57, "550 nm": 50, "633 nm": 48, "650 nm": 48}, "permittivity_at_633_nm": {"ε1": 8.5, "ε2": 18}, "dip_in_reflectance": {"wavelength_nm": 660, "reflectance_percent": 48}, "interband_ε2": {"0.5 eV": 30, "0.75 eV": 31, "1 eV": 23, "1.25 eV": 19, "1.5 eV": 19, "2 eV": 19, "3 eV": 16, "5 eV": 7.2}, "colour_CIELAB": {"L*": 76, "a*": 1, "b*": -6, "C*": 6}, "sunlight_absorbed_by_an_opaque_piece_percent": 48, "daylight_through_a_10_nm_film_percent": 22, "width_of_hyperbolic_range_eV": 0.0, "absorption_of_a_small_sphere_in_water_um2_per_um3": {"400 to 700 nm": 12, "700 to 1350 nm": 5.4}, "mean_interband_ε2_from_800_to_2500_nm": 24}, "ground_state": {"method": "r²SCAN", "program": "dft", "energy_above_hull_meV_per_atom": 69, "magnetic_order": "none"}, "notes_on_the_results": {"notes": ["The free electrons' plasma energy is 3.11 eV (2.7 along a, 3.2 along b and 3.4 along c). The plasmon is given for light polarised along c, where the crystal conducts best. That polarisation's ε₁ first rises through zero at 0.65 eV, but with an ε₂ of 33 that is too damped to count as a plasmon. The lowest zero that is sharp, or has little loss, is the plasmon at 14.28 eV.", "Up to 8 eV, the mean ε₂ of the transitions between bands has a local peak of 23 at 2.6 eV. For light polarised along c, the ε₂ of the transitions between bands is already over 1 at 0.3 eV, the lowest energy that is looked at, so no onset is given. A clear window, in which it stays under 1 just above the plasmon, is looked for only where the plasmon lies under 5 eV.", "At 633 nm, depending on the polarisation, it reflects 46% along a, 48% along b and 51% along c, a contrast of 5 points.", "The absorption of a small sphere of it in water has no strong, clear peak between 0.5 and 5 eV, but rises to 74 μm² per μm³ by 5 eV. The sphere's plasmon needs ε₁ near −3.5 and a small ε₂.", "From 0.51 eV to 1.14 eV, ε₁ is negative for one polarisation and positive for another, and that is the widest of several such stretches. But to count as hyperbolic it has to be larger in size than ε₂ in both, and no such range is 0.05 eV wide. Within that stretch it comes nearest at 0.64 eV, where ε is 17 + 40i along a, −13 + 18i along b and −0.61 + 33i along c.", "The remaining notes are on the crystal's structure and ground state.", "Another structure of this formula, one built by analogy with a form of Yb₃Ge₅, in space group P-62m, lies 14 meV per atom below the crystal."]}, "run_times": {"this_property": ["r²SCAN single point with independent-particle optics (16 atoms, 192 k-points, 48-point k-mesh for the optics, 234 bands, k·p interpolation between the k-points): 80 s on 16 vCPUs (Intel Xeon)."]}}